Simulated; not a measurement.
{"formula": "V2WP3", "space_group": "Pmc2_1", "property": "magnetic moments under pressure", "method": {"name": "r²SCAN, from cells of slightly less and more volume with the shape and atoms relaxed, at 0 K", "program": "dft", "known_error": "In our tests of r²SCAN on three strongly magnetic metals, the net moment's fall with pressure was within 12% of the measured one in two of them, but three times too small in YFe₂, and in 29 crystals whose d ln m/d ln V was 1 or more, another meta-GGA found no magnetic order in half, and typically differed by a factor of two in the rest."}, "notes": ["The values leave out spin–orbit coupling."], "caution": "The crystal's structure or ground state is in some doubt; see the notes after the results.", "values": {"log_moment_slope_with_log_volume": 14.5, "hydrostatic_bulk_modulus_GPa": 171}, "structure": {"cell": {"a": 3.207, "b": 9.246, "c": 5.552}, "sites": [["V", "2a", 0, 0.22, 0], ["V", "2b", 0.5, 0.4621, 0.0105], ["W", "2a", 0, 0.1098, 0.5123], ["P", "2a", 0, 0.3831, 0.3152], ["P", "2b", 0.5, 0.0678, 0.1777], ["P", "2b", 0.5, 0.2906, 0.6927]], "relaxed_in": "r²SCAN", "starting_structure": "a calculated one from the Alexandria database"}, "ground_state": {"method": "r²SCAN", "program": "dft", "energy_above_hull_meV_per_atom": 97, "magnetic_order": "antiferromagnetic", "kind_of_order_is_decided_in_this_method": false}, "notes_on_the_results": {"notes": ["With 2% less and more volume (steps of 0.02 in ln V), and the shape and atoms relaxed, in the same magnetic order, the pressure changes by +3.65 and −3.19 GPa, which is a bulk modulus of 171 GPa. Each 1% of volume changes a by 0.34%, b by 0.25% and c by 0.41%.", "The integral of the spin density's size, which is 0.25 μB per atom, changes by −29.53% when squeezed and by +28.46% when stretched, so d ln m/d ln V is 14.50.", "The remaining notes are on the crystal's structure and ground state.", "The magnetic order is undecided, since the lowest states are too close to rank with confidence. DFT often gives a metal weak moments that the real one lacks, so this one's may not be real."]}, "run_times": {"this_property": ["r²SCAN relaxation in a fixed cell, 7 runs (24 atoms, 264 k-points, spin-polarised): from 1.7 min (4 steps) to 4.5 min (5 steps) on 16 vCPUs (Intel Xeon), summing to 18 min."]}}